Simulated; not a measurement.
{"formula": "Ti3RuO8", "space_group": "Immm", "property": "plasma frequency and Fermi velocity", "method": {"name": "r²SCAN", "program": "The DFT code and BoltzTraP2 26.3.1", "known_error": "In our tests on 28 metals, its plasma frequencies missed the measured ones by 13% in the median and were mostly too high, most of all in the magnets Fe and FeSn, at 1.7 and 2.6 times the measured."}, "notes": ["BoltzTraP2 interpolated the bands from 366 irreducible k-points. The sums over the Fermi surface are at 300 K, without spin–orbit coupling. The plasma frequency is Drude's, unscreened. All electrons are taken to have one mean free path λ, which isn't calculated. Correlations that make electrons heavier are left out.", "These are the figures of the magnetic order that is given, and can change much with that order.", "The remaining notes are on the crystal's structure and ground state.", "Without a U, r²SCAN can turn an insulating oxide or halide with moments into a metal.", "r²SCAN can give a metal moments that are too large, or that the real one lacks, and can choose the wrong order."], "caution": "Some of these results are doubtful; see the notes after them.", "values": {"plasma_frequency_eV": 0.29, "rms_fermi_velocity_1e5_m_per_s": 1.07, "resistivity_times_mean_free_path_1e-16_ohm_m2": 674, "lowest_plasma_frequency_eV": 0.26, "highest_plasma_frequency_eV": 0.31, "resistivity_times_mean_free_path_along_best_axis_1e-16_ohm_m2": 571, "resistivity_times_mean_free_path_along_worst_axis_1e-16_ohm_m2": 967}, "structure": {"cell": {"a": 5.95, "b": 6.478, "c": 6.536}, "sites": [["Ti", "2a", 0, 0, 0], ["Ti", "4f", 0.2461, 0.5, 0], ["Ru", "2b", 0, 0.5, 0.5], ["O", "4g", 0, 0.3064, 0], ["O", "4h", 0, 0.1983, 0.5], ["O", "8m", 0.2426, 0, 0.1994]], "relaxed_in": "r²SCAN", "starting_structure": "an ordered model of a disordered alloy, made by putting other elements into a structure from the Materials Project or the Crystallography Open Database and relaxing it with the learned potential PET-OMat"}, "ground_state": {"method": "r²SCAN", "program": "dft", "energy_above_hull_meV_per_atom": 46, "magnetic_order": "antiferromagnetic"}, "notes_on_the_results": {"notes": ["The plasma frequency is 0.31 eV along a, 0.30 along c and 0.26 along b, with a root mean square of 0.29.", "The resistivity times λ is 571 × 10⁻¹⁶ Ω m² along a, 600 along c and 967 along b, with a harmonic mean of 674.", "In this method it has few carriers, whose number rests on a slight overlap of the bands, so these figures are only rough.", "The remaining notes are on the crystal's structure and ground state.", "The ground state leaves out spin–orbit coupling, which is strong on Ru, and can change or remove the moments, and with them the order and any gap."]}, "run_times": {"this_property": ["r²SCAN single point with band energies, 5 runs (24 atoms, 360 k-points, spin-polarised): from 19 s (bands at 63 k-points) to 48 s (bands at 320 k-points) on 16 vCPUs (AMD EPYC), summing to 2.9 min.", "BoltzTraP2, band interpolation and Boltzmann transport, 3 runs (24 atoms, 6 bands): from 3 s (63 irreducible k-points) to 4 s (366 irreducible k-points) on 4 vCPUs (AMD EPYC), summing to 11 s.", "Together these used 48 vCPU-minutes."]}}